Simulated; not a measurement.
{"formula": "BiCu6S6", "space_group": "Cm", "property": "relaxed structure and formation energy", "method": {"name": "r²SCAN", "program": "dft", "known_error": "On compounds other than oxides and halides in our tests, it missed measured formation enthalpies by 0.06 eV per atom and volumes by 1.6% on average. Its competing phases and elements may have used any of our builds. Put on one zero, their energies agreed within 0.13 meV per atom in nine of ten, but about one magnetic run in fifty ended in another state."}, "notes": ["The values with spin–orbit coupling rest on a further run, with no atom moved. All the others leave it out. In our tests on four compounds of Pb, formation energies lay 0.12 eV per atom below measured enthalpies on average without the coupling, and 0.03 below with it.", "The hull is built from a list of measured and predicted phases of these elements, in the same method. Most of those were relaxed by a learned potential and then loosely by DFT, which in a few left the potential's cell as it was.", "In our tests the cohesive energies of 22 transition metals missed by 0.4 eV per atom on average, and a compound carries its elements' errors in proportion.", "Without spin–orbit coupling, which lowers free atoms of Tl, Pb, Bi and Po, the cohesive energy is too high.", "The states at the Fermi level are averaged over about 0.1 eV.", "A label such as Cu1 counts that element's sites, in the structure's order.", "The formation energy is relative to rhombohedral Bi, fcc Cu and orthorhombic S₈."], "structure": {"cell": {"a": 6.838, "b": 3.739, "c": 18.778, "beta": 91.19}, "sites": [["Bi", "2a", 0, 0, 0], ["Cu", "2a", 0.1221, 0, 0.3505], ["Cu", "2a", 0.3429, 0, 0.4587], ["Cu", "2a", 0.3491, 0, 0.2113], ["Cu", "2a", 0.4572, 0, 0.6847], ["Cu", "2a", 0.6337, 0, 0.5524], ["Cu", "2a", 0.6737, 0, 0.792], ["S", "2a", 0.0247, 0, 0.2409], ["S", "2a", 0.305, 0, 0.5803], ["S", "2a", 0.3318, 0, 0.0885], ["S", "2a", 0.653, 0, 0.4177], ["S", "2a", 0.6678, 0, 0.9109], ["S", "2a", 0.9851, 0, 0.7513]], "relaxed_in": "r²SCAN", "before_relaxation": {"source": "a calculated one from the Alexandria database", "space_group": "Cm", "cell": {"a": 6.904, "b": 3.764, "c": 18.96, "beta": 91.69}, "sites": [["Bi", "2a", 0, 0, 0], ["Cu", "2a", 0.1269, 0, 0.3491], ["Cu", "2a", 0.3466, 0, 0.4583], ["Cu", "2a", 0.3568, 0, 0.2098], ["Cu", "2a", 0.4586, 0, 0.685], ["Cu", "2a", 0.638, 0, 0.552], ["Cu", "2a", 0.6738, 0, 0.7936], ["S", "2a", 0.0342, 0, 0.2391], ["S", "2a", 0.3103, 0, 0.5796], ["S", "2a", 0.3341, 0, 0.0877], ["S", "2a", 0.6544, 0, 0.4172], ["S", "2a", 0.6664, 0, 0.9116], ["S", "2a", 0.9815, 0, 0.7518]]}}, "values": {"formation_energy_eV_per_atom": -0.248, "energy_above_hull_meV_per_atom": 56, "cohesive_energy_eV_per_atom": 3.58, "band_gap_eV": 0.0, "states_at_fermi_level_per_eV_per_atom": 0.58, "unenhanced_sommerfeld_coefficient_mJ_per_K2_per_mol_of_atoms": 1.38, "density_g_per_cm3": 5.41, "volume_Å3_per_atom": 18.46, "magnetic_order": "none", "formation_energy_with_spin_orbit_eV_per_atom": -0.222, "band_gap_with_spin_orbit_eV": 0.0, "states_at_fermi_level_with_spin_orbit_per_eV_per_atom": 0.6, "dimensions_of_bonding": 3, "is_polar": true, "nearest_neighbours_Å": {"Cu–S": 2.15, "Bi–S": 2.77}, "neighbours": {"Bi": "6 S (4 at 2.77, 1 at 2.78 and 1 at 2.79 Å) [BiS₆ octahedron, angles 85 to 95°]", "Cu1": "3 S (1 at 2.15 and 2 at 2.26 Å) and 1 Cu at 2.51 Å [CuS₃, flat, with angles of 111 and 124°]", "Cu2 and Cu5": "4 S at 2.26 to 2.53 Å and 2 Cu at 2.51 to 2.78 Å [CuS₄ tetrahedron, uneven bonds, angles 101 to 117°]", "Cu3": "4 S (2 at 2.28, 1 at 2.30 and 1 at 2.31 Å) [CuS₄ tetrahedron, angles 102 to 117°]", "Cu4": "3 S (1 at 2.20 and 2 at 2.26 Å) and 2 Cu at 2.48 and 2.78 Å [CuS₃, with angles of 112 and 122°]", "Cu6": "4 S (1 at 2.23, 1 at 2.28 and 2 at 2.39 Å) and 1 Cu at 2.48 Å [CuS₄ tetrahedron, angles 103 to 113°]", "S1": "4 Cu (1 at 2.15, 2 at 2.28 and 1 at 2.30 Å)", "S2": "5 Cu at 2.20 to 2.32 Å", "S3 and S5": "1 Cu at 2.23 to 2.31 Å and 3 Bi at 2.77 to 2.79 Å", "S4": "6 Cu at 2.26 to 2.53 Å", "S6": "5 Cu (2 at 2.26, 1 at 2.28 and 2 at 2.39 Å)"}, "shortest_distances_of_other_pairs_Å": {"Bi–Bi": 3.74}, "lowest_mixture_of_other_formulas": [{"formula": "Cu3S2", "space_group": "P-42_1m", "share_of_atoms": 0.577, "formation_energy_eV_per_atom": -0.267, "structure_is_by_analogy": true}, {"formula": "CuS", "space_group": "R-3m", "share_of_atoms": 0.231, "formation_energy_eV_per_atom": -0.293, "structure_is_from": "our own calculations"}, {"formula": "Bi2S3", "space_group": "Pnma", "share_of_atoms": 0.192, "formation_energy_eV_per_atom": -0.427, "structure_is_from": "the Materials Project"}], "energy_above_that_mixture_meV_per_atom": 56}, "notes_on_the_results": {"notes": ["DFT reaches this structure both by itself and after a learned potential has taken the relaxation's first steps. No distortion of lower symmetry was looked for, except any that an order of spins or orbitals brings, so the crystal may be unstable against one.", "Through its 6 S, Bi shares edges with 6 Bi, and corners with 6 Cu. Through its 3 to 4 S, each Cu shares edges with 0 to 4 Cu, and corners with 0 to 3 Bi and 9 to 11 Cu (Cu–S–Cu 76 to 150°).", "The CuS in the mixture lies 8 meV per atom below a measured form, which is in space group P6_3/mmc (COD 9009723).", "No other structure of this formula was found to lie lower.", "No lower state came from starting with parallel or opposed spins."]}, "run_times": {"relaxation_and_ground_state": ["The learned potential PET-MAD, first guess at the structure, which DFT may not use (13 atoms): 9 s on 4 vCPUs (AMD EPYC).", "r²SCAN single point, 4 runs (13 atoms): from 21 s (150 k-points, light settings) to 33 s (36 k-points, spin-polarised) on 4 vCPUs (AMD EPYC), summing to 1.8 min.", "r²SCAN single point, 14 runs: from 15 s (13 atoms, 150 k-points, spin-polarised, light settings) to 30 s (26 atoms, 80 k-points, spin-polarised, light settings) on 16 vCPUs (AMD EPYC), summing to 4.6 min.", "r²SCAN relaxation, 2 runs (13 atoms): 11 s (60 k-points, 4 steps) and 25 s (160 k-points, 5 steps) on 16 vCPUs (AMD EPYC).", "r²SCAN single point with band energies (13 atoms, 225 k-points, bands at 250 k-points): 58 s on 16 vCPUs (AMD EPYC).", "r²SCAN single point with density of states (13 atoms, 128 k-points, 1,024-point k-mesh for the density of states): 34 s on 16 vCPUs (AMD EPYC).", "r²SCAN+SOC single point with density of states (13 atoms, 128 k-points, 1,024-point k-mesh for the density of states): 77 s on 16 vCPUs (AMD EPYC).", "Together these used 2.3 vCPU-hours."]}}